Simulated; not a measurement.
{"formula": "Y2MnFeGe2C", "space_group": "Cm", "property": "magnetic ground state among collinear orders", "method": {"name": "r²SCAN", "program": "dft", "known_error": "On metals of V to Ni other than oxides and halides in our tests, it told rightly whether a magnet has a net moment or is an antiferromagnet in 82 of 96, made strong magnets' net moments 14% too large on average, and gave moments to 13 of 22 that have no magnetic order. Its competing phases and elements may have used any of our builds. Put on one zero, their energies agreed within 0.13 meV per atom in nine of ten, but about one magnetic run in fifty ended in another state."}, "notes": ["The moments are spins alone, and a site's is that within a sphere whose radius is about 0.4 of its atom's shortest bond.", "The polarisation is averaged over about 0.1 eV.", "Moments that are too large can reverse the polarisation's sign, as they do in iron.", "r²SCAN puts the magnetic metals Cr, Fe and Co too low in energy beside many of their compounds, so one that has been made can seem unstable, most of all where that element is among its competing phases.", "In our tests r²SCAN made most magnetic metals' net moments too large, a few by over half. A weak moment can be several times too large, and even a large one may not be real."], "caution": "Some of these results are doubtful; see the notes after them.", "structure": {"cell": {"a": 10.893, "b": 3.963, "c": 6.926, "beta": 127.74}, "sites": [["Y", "2a", 0, 0, 0], ["Y", "2a", 0.121, 0, 0.5745], ["Mn", "2a", 0.3629, 0, 0.1981], ["Fe", "2a", 0.7578, 0, 0.3731], ["Ge", "2a", 0.4024, 0, 0.5905], ["Ge", "2a", 0.7086, 0, 0.974], ["C", "2a", 0.5643, 0, 0.2903]], "relaxed_in": "r²SCAN", "starting_structure": "a calculated one from the Open Quantum Materials Database"}, "values": {"magnetic_order": "ferrimagnetic", "kind_of_order_is_decided_in_this_method": false, "net_moment_μB_per_formula_unit": 0.91, "magnetisation_T": 0.09, "site_moments_μB": {"Mn": 2.56, "Fe": -1.86, "C": -0.06}, "spin_polarisation_at_fermi_level_percent": 20, "list_of_orders": [{"order": "the ground state's order (spins opposed in all of the Fe–Mn pairs at 2.90 Å, all at 3.69 Å and all at 5.47 Å)", "energy_meV_per_magnetic_atom": 0}, {"order": "spins opposed in all of the Fe–Mn pairs at 2.90 Å, all at 3.69 Å and none at 5.47 Å", "energy_meV_per_magnetic_atom": 13.0}, {"order": "spins opposed in half of the Fe–Mn pairs at 2.90 Å, all at 3.69 Å and 1/3 at 5.47 Å", "energy_meV_per_magnetic_atom": 38}, {"order": "spins opposed in none of the Fe–Mn pairs at 2.90 Å, all at 3.69 Å and 2/3 at 5.47 Å", "energy_meV_per_magnetic_atom": 45}]}, "ground_state": {"method": "r²SCAN", "program": "dft", "energy_above_hull_meV_per_atom": 15}, "notes_on_the_results": {"notes": ["By their coarse meshes of k-points, the list's energies can be several meV off.", "The magnetic order is undecided, since the lowest states are too close to rank with confidence. One of them has opposed spins and no net moment, and the values are for another. Spins are opposed in all of the Fe–Mn pairs at 2.90 Å and in all at 3.69 Å.", "This is the lowest state found from 18 collinear starts. The list's distances and energies, per Mn or Fe atom, are from rougher runs with fewer k-points, on the structure relaxed from parallel spins. Some spins of a parallel start turned over by themselves, so there is no relaxed parallel state to compare with. The list leaves out further states, from +52 up."]}}